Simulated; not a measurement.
{"formula": "SnO2", "space_group": "P4_2/mnm", "property": "point defect", "of": {"defect": "Al on Sn's site"}, "method": {"name": "DD-RSH-CAM supercell at one k-point, with the atoms relaxed from where r²SCAN left them after a search in PBEsol, and corrected for its size, with r²SCAN's changes of energy in a larger supercell of 144 atoms", "program": "VASP 6.6.1, with our DFT code for the band gap and the permittivities, and pydefect 0.10.1 for the correction", "known_error": "Four deep acceptors' levels were 0.4 to 1.2 eV deeper than measured; those tests had no larger supercell and no relaxation in the hybrid."}, "notes": ["Charges from +3 to −1 were calculated, in a supercell of 72 atoms whose images lie 9.5 Å apart. There, at one mean-value k-point, away from Γ, VASP relaxed 20 defect structures with PBEsol, and then, with r²SCAN, the best at each charge that the defect held. A relaxation stops, often at its first step in the second functional, once it is predicted to gain under 4 meV more in the first or 8 meV in the second, and that gain is counted. One that runs out of steps may have up to 50 meV left. The size correction (after Kumagai and Oba) uses a static permittivity of 9.6 to 11.9 by axis.", "The remaining notes are on the crystal's structure and ground state.", "The gap of an oxide of Zn, Cd, In or tetravalent Sn in r²SCAN is often half the real one."], "caution": "Some of these results are doubtful; see the notes after them.", "values": {"stable_charges": null, "transition_levels": null}, "structure": {"cell": {"a": 4.76, "c": 3.201}, "sites": [["Sn", "2a", 0, 0, 0], ["O", "4f", 0.3059, 0.3059, 0]], "relaxed_in": "r²SCAN", "starting_structure": "a measured one from the Crystallography Open Database"}, "ground_state": {"method": "r²SCAN", "program": "our DFT code", "energy_above_hull_meV_per_atom": 0, "magnetic_order": "none"}, "notes_on_the_results": {"notes": ["VASP then relaxed the perfect cell and six of the defect's structures in DD-RSH-CAM, on the same lattice. The perfect cell's atoms moved by up to 0.01 Å, which gained 0.01 eV, and the defect's structures were given the same moves beforehand. The valence-band top is the perfect cell's highest level, moved by r²SCAN's step from its k-point to the true top. The gap of 4.15 eV is DD-RSH-CAM's by our DFT code on r²SCAN's structure, plus the 0.01 eV by which relaxing widened it at the cell's k-point. These values leave out spin–orbit coupling, which hardly changes the ground state's gap. DD-RSH-CAM's share of exact exchange falls from 100% at short range to 24% at long range, which is the inverse of the crystal's electronic permittivity, and is half way between at 0.3 Å.", "With r²SCAN, VASP also relaxed the states that are stable or nearly so in a larger supercell, of 144 atoms whose images lie 13.5 Å apart, and corrected them likewise. That changed their energies by −0.03 eV at +1, −0.03 eV at 0 and −0.03 eV at −1. DD-RSH-CAM wasn't run in that cell, and its energies at those charges are given the same changes.", "Its levels in DD-RSH-CAM aren't settled, since not every run finished soundly.", "Counting from the valence-band top, the study from r²SCAN's energies, in HSE06's gap of 2.8 eV, has (0/−1) at 1.11 eV. That puts (0/−1) 1.73 eV below HSE06's conduction-band bottom.", "These further numbers aren't settled. By DD-RSH-CAM's own states, at +2, +1, 0 and −1, (+2/0) lies 1.46 eV above the valence-band top, and (0/−1) lies 2.07 eV below the conduction-band bottom."]}, "run_times": {"this_property": ["Our DFT code, r²SCAN DFPT permittivity and Born charges with their ground state (6 atoms, 192 k-points, further k-points of its own for the field's response): 23 s on 4 vCPUs (Intel Xeon 6975P-C).", "Our DFT code, RPA@r²SCAN dielectric matrix at one q-point with its ground state (6 atoms, 8 k-points, 651 empty bands, 150 eV screening cutoff): 4 s on 4 vCPUs (AMD EPYC).", "Our DFT code, DD-RSH-CAM single point (6 atoms, 175 k-points): 8 s on 16 vCPUs (AMD EPYC).", "Our DFT code, r²SCAN single point (6 atoms, 175 k-points): 2 s on 4 vCPUs (AMD EPYC).", "Our DFT code, HSE06 single point (6 atoms, 175 k-points): 9 s on 16 vCPUs (AMD EPYC).", "Our DFT code, r²SCAN single point with band energies (6 atoms, 250 k-points, bands at 4 k-points): 5 s on 4 vCPUs (AMD EPYC).", "Our DFT code, r²SCAN DFPT Γ-point phonons, permittivity and Born charges with their ground state (6 atoms, 192 k-points, further k-points of its own for the field's response): 4 s on one H100 GPU.", "pydefect, finite-size charge corrections, 33 runs: 2 to 3 s each on 4 vCPUs, summing to 73 s.", "Its runs, timed or not, include those on the perfect crystal, and the semilocal search for the defect's structures."]}}